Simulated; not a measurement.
{"formula": "KNbPSe5", "space_group": "C2/m", "property": "band gap", "method": {"name": "HSE06, without phonons or spin–orbit coupling, but for the values that name the coupling", "program": "dft", "known_error": "In our tests on 150 semiconductors to which it gave 1 to 4 eV, HSE06 missed the measured gap by 0.3 eV on average, and was up to about 1 eV too narrow in ionic ones."}, "notes": ["HSE06's band edges were sought on its k-mesh, at points where the ground state's bands lie at or near their edges, and where its own levels pointed to a narrower gap. So a place that symmetry doesn't fix is usually taken from those bands, and is only rough.", "Coordinates of k are in the reciprocal axes of the conventional cell."], "values": {"band_gap_eV": 1.29, "gap_type": "indirect, but nearly direct", "valence_top_at": "near k = (0, 0, 0.23)", "conduction_bottom_at": "Γ", "least_direct_gap_eV": 1.32, "least_direct_gap_at": "Γ", "band_gap_with_spin_orbit_eV": 1.29}, "structure": {"cell": {"a": 18.539, "b": 7.287, "c": 6.661, "beta": 99.36}, "sites": [["K", "4i", 0.2362, 0, 0.2356], ["Nb", "4g", 0, 0.1992, 0], ["P", "4i", 0.3634, 0, 0.7933], ["Se", "4i", 0.0676, 0, 0.7938], ["Se", "4i", 0.2455, 0, 0.7442], ["Se", "4i", 0.4167, 0, 0.1176], ["Se", "8j", 0.0893, 0.2573, 0.3396]], "relaxed_in": "r²SCAN+rVV10", "starting_structure": "a calculated one from the Open Quantum Materials Database"}, "ground_state": {"method": "r²SCAN+rVV10", "program": "dft", "energy_above_hull_meV_per_atom": 18, "band_gap_eV": 0.64, "magnetic_order": "none"}, "notes_on_the_results": {"notes": ["At their nearest, the two edges' k-points lie 0.22 Å⁻¹ apart.", "Spin–orbit coupling doesn't change the gap in r²SCAN on this structure, and so is taken not to change HSE06's."]}, "run_times": {"this_property": ["HSE06 single point with band energies (16 atoms, 48 k-points, bands at 5 k-points): 45 s on 32 vCPUs (Intel Xeon).", "r²SCAN single point (16 atoms, 24 k-points): 14 s on 4 vCPUs (Intel Xeon).", "r²SCAN single point (16 atoms, 90 k-points): 15 s on 16 vCPUs (Intel Xeon).", "r²SCAN single point with band energies, 2 runs (16 atoms, 60 k-points): 15 s (bands at 16 k-points) and 27 s (bands at 124 k-points) on 16 vCPUs (Intel Xeon).", "r²SCAN+SOC single point with band energies (16 atoms, 48 k-points, with a search for the band edges over many further k-points): 43 s on 16 vCPUs (Intel Xeon).", "Together these used 52 vCPU-minutes.", "Of these, the runs added for a study of the band edges with spin–orbit coupling (methods run: r²SCAN, r²SCAN+SOC) used 28 vCPU-minutes.", "A calculation may also rest on runs that weren't added for it."]}}